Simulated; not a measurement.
{"formula": "GeO2", "crystal": "rutile GeO2", "space_group": "P4_2/mnm", "property": "how much a point defect lowers the lattice thermal conductivity", "of": {"defect": "Al between the atoms", "charge": 3, "unpaired_electrons": 0, "masses_amu": {"Al": 27.0}, "1e20_per_cm3_as_percent_of_the_atoms": 0.094}, "series": ["Defects between the atoms in rutile GeO2, at a charge of +3, as scatterers of heat", "Al between the atoms in rutile GeO2, at each charge, as a scatterer of heat", "Al between the atoms in different crystals, at a charge of +3, as a scatterer of heat"], "method": {"programs": "VASP 6.6.1 for the forces, phono3py 4.13 for three-phonon scattering and the Boltzmann equation, FourPhonon 1.3 for four-phonon scattering, and our own scripts for the sum over the three lowest branches, isotope scattering (by Tamura's formula), relaxations, force constants and T-matrix", "steps": ["The defect's spin and starting structure were taken from a separate search of ours in VASP, among several structures.", "It was relaxed in r²SCAN in supercells of 72 and 192 sites, and from r²SCAN's structure in HSE06 and in PBEsol in 72, each at that method's own lattice constants, in a uniform background charge. Its distances and stretching constants are given for the large supercell in r²SCAN, and for the small one in the other two.", "In each of those, force constants were calculated for the guest and its first neighbours, and for any far-moved or spin-bearing atoms and their neighbours, by moves of ±0.02 Å, with symmetry used for equivalent atoms. In r²SCAN's small supercell that was done for the nearest 15 atoms, out to about the second neighbours, and every method takes the outer ones' part from there. HSE06 and PBEsol take the change from the small supercell to the large one from r²SCAN. Further out, to about 8 Å, the change in the force constants comes from the defect's strain and the pure crystal's third-order constants.", "Each phonon's rate of scattering is the T-matrix's, which holds to all orders for one defect in an endless crystal (after Mingo and others, 2010). It's averaged over the defect's orientations, multiplied by the concentration, and added to the phonon's other rates. A rate that is given for a frequency is a weighted mean over the phonons within about 12% of it, each scaled to it as the fourth power (or within about 20% and as the square, for the pure crystal's). So near a sharp resonance it can be far from the rate at that very frequency. Mass and bonds interfere, so their separate parts don't add up to the whole. A resonance here is a frequency at which one scattering channel's phase shift rises through an odd multiple of π/2, where that channel scatters as strongly as it can. It may be sharp or very broad, and is counted only if the shift goes on by at least 0.1π before it falls back. The shifts are found with the crystal's spectrum smoothed over about 0.2% of its highest frequency, so a resonance that needs a sharper feature of that spectrum, such as a flat band's edge, isn't counted. In 200 tests on coarser grids of frequencies and wavevectors, 96% gave the same result within 3%. In the others the lowest resonance moved by up to 60%, or was found on only one grid.", "The pure crystal was relaxed in each method, at 0 K and with no thermal expansion. HSE06's was relaxed in r²SCAN with the hybrid's change in the forces and stress added, as found in a supercell of 72 atoms.", "Its harmonic force constants come from moving each atom by ±0.02 Å, in r²SCAN in a supercell of 192 atoms. HSE06's and PBEsol's are those, plus the method's own difference from r²SCAN in 72 atoms. Each supercell has one k-point, away from Γ, and a cutoff of 420 eV. The host's Ge has its d shell in the PAW core. The dipoles' long-range part has VASP's Born charges in PBEsol, and the electronic permittivity in r²SCAN from our DFT code. It's multiplied by 1.07 in HSE06 and 0.89 in PBEsol, as fitted to their distant force constants.", "Its third- and fourth-order constants were fitted to the forces in small, randomly shaken supercells, in r²SCAN and in PBEsol. HSE06 has no fit of its own. It takes r²SCAN's, with the third order multiplied by 0.98, the ratio of the two methods' cubic forces in one shaken supercell.", "The conductivity is the lattice's alone, with three-phonon, four-phonon and natural isotope scattering, and is a mean over directions unless one is named. Relaxation times were summed over a mesh of 5,625 wavevectors, except in the three lowest branches, which our own script summed over 6,000 distinct ones that crowd towards Γ. There the three- and four-phonon rates are interpolated, with the three-phonon ones near Γ calculated on meshes two and four times as fine. For longer waves than were calculated, both are taken to fall as the square of the frequency. What the full solution of the Boltzmann equation adds to the relaxation times' result was taken from a mesh of 1,053 wavevectors, and the tunnelling between branches was added."], "known_error": "This method missed our pass mark against measurements at 300 K. For 11 impurities that give few free carriers, r²SCAN's added thermal resistivity is typically off by a factor of 1.6, either way, where the mark was 1.5. The worst three are off by 2.5 to 3, and the conductivity itself typically by 22%. Of 21 pairs of their samples that differ clearly, 15 are in the right order. A twelfth impurity gave no result. No oxide or interstitial is in that check. It's much worse for dopants that give free carriers. For five in Si, 3C-SiC and GaN, the measured added resistivity is typically four times r²SCAN's, and can be far more, probably because the carriers' own scattering is left out. So these values aren't those of a crystal with that many free carriers. The change in the force constants is cut off beyond the nearest atoms, in every method alike. Against r²SCAN's own forces for a frozen sound wave, on ten dopants, that put the bonds' part of the scattering off by about 10% in the middle of the acoustic band, and by a typical factor of 1.5 (2.7 at worst) at the lowest frequencies tested, either way. Against published calculations of 12 defects, r²SCAN's added resistivity is within 40% for nine. For three shallow dopants it's about two to four times smaller than theirs, which we haven't explained."}, "results": {"r²SCAN": {"mean_conductivity_at_300_K_without_free_carriers_W_per_m_K": {"pure": 53.2, "1e17 per cm³": 53.1, "1e18 per cm³": 52.6, "1e19 per cm³": 48.0, "1e20 per cm³": 30.6, "1e21 per cm³": 11.5}, "defects_per_cm3_that_lower_it_by": {"a tenth": 1e+19, "half": 1.5e+20}, "with_1e20_defects_per_cm3": {"fall_at_300_K_percent": 43, "added_thermal_resistivity_at_300_K_m_K_per_kW": 14, "conductivity_at_300_K_with_part_of_the_scattering_W_per_m_K": {"the change of the bonds alone, as if the guest had no mass": 30.5}, "other_conductivities_W_per_m_K": {"across c, at 300 K": {"pure": 44.8, "with_defects": 24.2}, "along c, at 300 K": {"pure": 69.9, "with_defects": 43.4}, "at 200 K": {"pure": 94.8, "with_defects": 42.7}, "at 400 K": {"pure": 36.8, "with_defects": 24.1}, "at 600 K": {"pure": 22.9, "with_defects": 17.1}, "with boundaries that limit free paths to 20 nm, at 300 K": {"pure": 15.3, "with_defects": 11.0}, "with boundaries that limit free paths to 100 nm, at 300 K": {"pure": 28.5, "with_defects": 16.8}, "with boundaries that limit free paths to 1000 nm, at 300 K": {"pure": 43.2, "with_defects": 23.4}}, "below_which_half_of_the_heat_is_carried_by_relaxation_times_at_300_K": {"frequency_THz": {"pure": 4.1}, "free_path_nm": {"pure": 68}}, "mean_scattering_rates_of_phonons_at_300_K_per_ns": {"1.5 THz": {"by_the_defects": 4.7, "by_their_bonds_alone": 4.6, "in_the_pure_crystal": 12}, "2 THz": {"by_the_defects": 17, "by_their_bonds_alone": 17, "in_the_pure_crystal": 22}, "3 THz": {"by_the_defects": 110, "by_their_bonds_alone": 100, "in_the_pure_crystal": 47}, "4 THz": {"by_the_defects": 290, "by_their_bonds_alone": 290, "in_the_pure_crystal": 77}, "6 THz": {"by_the_defects": 160, "by_their_bonds_alone": 160, "in_the_pure_crystal": 200}, "8 THz": {"by_the_defects": 160, "by_their_bonds_alone": 160, "in_the_pure_crystal": 260}}}, "lowest_resonance": {"frequency_THz": 3.8}, "the_guest's_neighbours": [{"to": "2 O", "distance_Å": 1.75, "stretching_constant_eV_per_Å2": 16.8}, {"to": "4 O", "distance_Å": 1.93, "stretching_constant_eV_per_Å2": 2.7}], "principal_stiffnesses_against_moving_that_atom_alone_eV_per_Å2": {"Al": [11.3, 21.9, 49.0]}}, "HSE06": {"mean_conductivity_at_300_K_without_free_carriers_W_per_m_K": {"pure": 51.7, "1e17 per cm³": 51.6, "1e18 per cm³": 51.1, "1e19 per cm³": 47.0, "1e20 per cm³": 30.6, "1e21 per cm³": 11.6}, "defects_per_cm3_that_lower_it_by": {"a tenth": 1.1e+19, "half": 1.6e+20}, "with_1e20_defects_per_cm3": {"fall_at_300_K_percent": 41, "added_thermal_resistivity_at_300_K_m_K_per_kW": 13, "conductivity_at_300_K_with_part_of_the_scattering_W_per_m_K": {"the change of the bonds alone, as if the guest had no mass": 30.5}, "other_conductivities_W_per_m_K": {"across c, at 300 K": {"pure": 43.1, "with_defects": 24.0}, "along c, at 300 K": {"pure": 68.7, "with_defects": 43.8}, "at 200 K": {"pure": 91.6, "with_defects": 42.8}, "at 400 K": {"pure": 35.8, "with_defects": 24.0}, "at 600 K": {"pure": 22.4, "with_defects": 17.1}, "with boundaries that limit free paths to 20 nm, at 300 K": {"pure": 15.3, "with_defects": 11.1}, "with boundaries that limit free paths to 100 nm, at 300 K": {"pure": 27.9, "with_defects": 17.0}, "with boundaries that limit free paths to 1000 nm, at 300 K": {"pure": 42.1, "with_defects": 23.7}}, "below_which_half_of_the_heat_is_carried_by_relaxation_times_at_300_K": {"frequency_THz": {"pure": 4.1}, "free_path_nm": {"pure": 66}}, "mean_scattering_rates_of_phonons_at_300_K_per_ns": {"1.5 THz": {"by_the_defects": 4.4, "by_their_bonds_alone": 4.4, "in_the_pure_crystal": 13}, "2 THz": {"by_the_defects": 16, "by_their_bonds_alone": 16, "in_the_pure_crystal": 22}, "3 THz": {"by_the_defects": 100, "by_their_bonds_alone": 100, "in_the_pure_crystal": 49}, "4 THz": {"by_the_defects": 280, "by_their_bonds_alone": 270, "in_the_pure_crystal": 82}, "6 THz": {"by_the_defects": 160, "by_their_bonds_alone": 160, "in_the_pure_crystal": 220}, "8 THz": {"by_the_defects": 160, "by_their_bonds_alone": 150, "in_the_pure_crystal": 270}}}, "lowest_resonance": {"frequency_THz": 3.7}, "the_guest's_neighbours": [{"to": "2 O", "distance_Å": 1.75, "stretching_constant_eV_per_Å2": 16.6}, {"to": "4 O", "distance_Å": 1.94, "stretching_constant_eV_per_Å2": 2.4}], "principal_stiffnesses_against_moving_that_atom_alone_eV_per_Å2": {"Al": [11.1, 22.0, 49.4]}}, "PBEsol": {"mean_conductivity_at_300_K_without_free_carriers_W_per_m_K": {"pure": 44.9, "1e17 per cm³": 44.8, "1e18 per cm³": 44.4, "1e19 per cm³": 41.1, "1e20 per cm³": 27.4, "1e21 per cm³": 10.7}, "defects_per_cm3_that_lower_it_by": {"a tenth": 1.3e+19, "half": 1.8e+20}, "with_1e20_defects_per_cm3": {"fall_at_300_K_percent": 39, "added_thermal_resistivity_at_300_K_m_K_per_kW": 14, "conductivity_at_300_K_with_part_of_the_scattering_W_per_m_K": {"the change of the bonds alone, as if the guest had no mass": 27.4}, "other_conductivities_W_per_m_K": {"across c, at 300 K": {"pure": 37.7, "with_defects": 21.8}, "along c, at 300 K": {"pure": 59.1, "with_defects": 38.4}, "at 200 K": {"pure": 78.8, "with_defects": 38.4}, "at 400 K": {"pure": 31.2, "with_defects": 21.4}, "at 600 K": {"pure": 19.5, "with_defects": 15.1}, "with boundaries that limit free paths to 20 nm, at 300 K": {"pure": 13.9, "with_defects": 10.1}, "with boundaries that limit free paths to 100 nm, at 300 K": {"pure": 25.1, "with_defects": 15.5}, "with boundaries that limit free paths to 1000 nm, at 300 K": {"pure": 37.1, "with_defects": 21.4}}, "below_which_half_of_the_heat_is_carried_by_relaxation_times_at_300_K": {"frequency_THz": {"pure": 4.0}, "free_path_nm": {"pure": 59}}, "mean_scattering_rates_of_phonons_at_300_K_per_ns": {"1.5 THz": {"by_the_defects": 4.4, "by_their_bonds_alone": 4.4, "in_the_pure_crystal": 17}, "2 THz": {"by_the_defects": 15, "by_their_bonds_alone": 15, "in_the_pure_crystal": 29}, "3 THz": {"by_the_defects": 94, "by_their_bonds_alone": 91, "in_the_pure_crystal": 55}, "4 THz": {"by_the_defects": 250, "by_their_bonds_alone": 250, "in_the_pure_crystal": 94}, "6 THz": {"by_the_defects": 150, "by_their_bonds_alone": 160, "in_the_pure_crystal": 220}, "8 THz": {"by_the_defects": 160, "by_their_bonds_alone": 150, "in_the_pure_crystal": 240}}}, "lowest_resonance": {"frequency_THz": 3.7}, "the_guest's_neighbours": [{"to": "2 O", "distance_Å": 1.77, "stretching_constant_eV_per_Å2": 15.1}, {"to": "4 O", "distance_Å": 1.95, "stretching_constant_eV_per_Å2": 2.5}], "principal_stiffnesses_against_moving_that_atom_alone_eV_per_Å2": {"Al": [10.6, 20.4, 44.7]}}}, "agreement": "At 300 K, 1e20 of these defects per cm³ lower the mean conductivity by 43% in r²SCAN, 41% in HSE06 and 39% in PBEsol. So the methods agree closely on the added resistivity, whose largest value is 1.07 times the smallest. The lowest resonance is at 3.8 THz in r²SCAN, 3.7 THz in HSE06 and 3.7 THz in PBEsol.", "structure": {"host": {"cell_in_Å": {"r²SCAN": {"a": 4.421, "c": 2.888}, "HSE06": {"a": 4.417, "c": 2.879}, "PBEsol": {"a": 4.449, "c": 2.909}}, "sites_in_r²SCAN": [["Ge", "2a", 0.0, 0.0, 0.0], ["O", "4f", 0.3057, 0.3057, 0.0]], "starting_structure": "a measured one from the Crystallography Open Database"}, "the_guest's_place_in_r²SCAN_as_fractions_of_the_cell": [0.5, 0.0, 0.0], "nearby_atoms_in_r²SCAN_in_Å_from_the_guest_with_x_along_a_and_y_in_the_plane_of_a_and_b": [["Al", 0.0, 0.0, 0.0], ["O", 0.93, -1.48, 0.0], ["O", -0.93, 1.48, 0.0], ["O", -1.23, -0.74, 1.3], ["O", 1.23, 0.74, 1.3], ["O", -1.23, -0.74, -1.3], ["O", 1.23, 0.74, -1.3], ["Ge", -2.54, -0.01, 0.0], ["Ge", 2.54, 0.01, 0.0], ["Ge", 0.02, -2.38, 1.48], ["Ge", -0.02, 2.38, 1.48], ["Ge", 0.02, -2.38, -1.48], ["Ge", -0.02, 2.38, -1.48], ["O", -0.87, -3.09, 0.0], ["O", 0.87, 3.09, 0.0]]}, "notes": {"on all the methods": ["These values are for this defect alone, spread at random, with no clusters or precipitates. The higher concentrations may be far more than the crystal can dissolve.", "A charged defect comes with free carriers or with other defects that balance its charge, and their own scattering is left out, as is any heat that carriers conduct. For a shallow dopant, the free carriers can scatter more than the dopant does.", "The charge's pull on the ions is included only within the supercell. In 16 tests in r²SCAN, carrying it on to 11 Å by Coulomb's law typically raised the added resistivity by about 10% (from −4 to +21%), so it's probably a little low here, unless other charges screen that pull. The rates at the lowest frequencies typically rose by half, and at most nearly threefold, while some others fell. In 56 more tests it moved the lowest resonance by over 10% in about a tenth, and at most by a factor of two.", "Spin–orbit coupling is left out.", "In r²SCAN, the added resistivity at 1e20 per cm³ changes by 1.5% without the finest mesh of wavevectors, by relaxation times, and by 1.8% if the second neighbours' own force constants come from the strain alone.", "The pure crystal's own force constants and scattering rates were calculated once beforehand, in 280 core-hours, which the runs below leave out.", "VASP prints its BRMIX warning once in a charged cell's first, rough run, since that starts from neutral atoms' density. That one is harmless."]}, "run_times": ["r²SCAN relaxation in VASP (73 atoms): 538 s on 16 vCPUs (Intel Xeon).", "r²SCAN force constants in VASP (73 atoms): 1,369 s on 16 vCPUs (AMD EPYC).", "the change in the force constants, and the supercell's stability, 4 runs: 1 to 3 s each on 4 vCPUs (AMD EPYC, Intel Xeon).", "r²SCAN relaxation in VASP, 2 runs (193 atoms): 426 to 1,682 s each on 32 vCPUs (Intel Xeon).", "r²SCAN force constants in VASP, 4 runs (193 atoms): 1,096 to 2,365 s each on 32 vCPUs (AMD EPYC, Intel Xeon).", "the T-matrix, and the Boltzmann equation in phono3py, 3 runs: 203 to 319 s each on 16 vCPUs (AMD EPYC, Intel Xeon).", "the scattering's phase shifts, for any resonances, 3 runs: 61 to 84 s each on 16 vCPUs (AMD EPYC).", "HSE06 relaxation in VASP (73 atoms): 587 s on 16 vCPUs (AMD EPYC).", "HSE06 force constants in VASP, 2 runs (73 atoms): 1,172 to 2,705 s each on 16 vCPUs (AMD EPYC, Intel Xeon).", "PBEsol relaxation in VASP (73 atoms): 80 s on 16 vCPUs (Intel Xeon).", "PBEsol force constants in VASP (73 atoms): 889 s on 16 vCPUs (AMD EPYC)."]}